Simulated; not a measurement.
{"material": "Pt(111) on CaWO₄(112) (scheelite structure)", "family": "metal films on oxides and halides", "design": {"metal": "Pt(111)", "substrate": "CaWO4(112)"}, "interface": "Pt(111) on CaWO₄(112) (scheelite structure)", "metal_structure": "fcc", "model": "A clean film on a clean face, at 0 K. It is strained to a common cell with at least six of its atoms to a layer, and never to a smaller one or a multiple of that, even where the two lattices match, so it usually meets the face at many different sites. The work of adhesion is the work to part them, or twice the metal's surface energy if that is less. The contact angle follows from it by the Young–Dupré equation.", "method": "r²SCAN+rVV10 with PAW at 450 eV, in the DFT code. The learned potential PET-MAD searched for the face's reconstruction and the film's placing, and DFT relaxed the lowest that it found, with the ceramic's lower half held and the film's outer layers rigid. There is no dipole correction. Each material's crystal and surface energy, and an insulator's band edges, were calculated once beforehand, and aren't among this design's timed runs.", "check_against_measurements": {"summary": "The work of adhesion was compared with published wetting, mostly read at second hand (Harding 1970, Ogino 1973, Li 1992, Gladkikh 2015, and others). Nearly all is of liquid drops, whose works were divided by 0.78, the median ratio of the liquids' measured tensions to the calculated surface energies. On 46 pairs, changes were 0.73 J/m² off, against 0.84 for predicting none, but changes of substrate alone were no better than predicting none, and Fe, Co and Ni on silica came out about 1 J/m² too low. So the least change is supported only for a change of metal. A single contact angle, fitted to all pairs, does better, at 0.60. Pairs that reacted in the laboratory were left out, though some are allowed here, such as Ti on MgO. The angle was not scored, and the height and the barrier are unchecked. Three pairs that were found later, on Y₂O₃ and BaTiO₃, were missed by 0.4 to 0.6 J/m², and leave those figures nearly as they are. Only 16 of the listed crystals were compared, so the rest are unchecked, as are films of Sb, Bi and compounds.", "properties": {"work of adhesion": {"bar": "missed, with an error in a change of 0.73 J/m² where at most 0.45 was allowed, and 73% of signs right where 80% were needed", "least_change_taken_as_resolved": "0.8 J/m²"}}, "failed": {"a work of adhesion's change between two substrates": "an error in a change of 0.68 J/m², against a bar of 0.45 and 0.60 for predicting no change"}}, "warnings": ["There is no Hubbard U, and no spin unless the metal is a magnet, so electrons that pass to the oxide's cations are poorly described."], "work_of_adhesion_J_per_m2": 0.68, "work_to_part_J_per_m2": 0.68, "work_to_part_before_sides_relax_J_per_m2": 0.85, "work_to_part_by_PET_MAD_J_per_m2": 0.33, "given_back_as_sides_relax_J_per_m2": {"film": 0.03, "ceramic": 0.14}, "contact_angle_degrees": 133, "metal_surface_energy_J_per_m2": 2.1, "ceramic_surface_energy_mean_of_both_faces_J_per_m2": 0.85, "first_layer_above_highest_ceramic_atom_angstrom": 1.9, "first_layer_to_nearest_ceramic_atom": {"Pt–O": {"least_angstrom": 2.02, "mean_angstrom": 3.0, "film_atoms": 15, "film_atoms_near_the_least": 2, "near_means_within_angstrom": 0.35}, "Pt–Ca": {"least_angstrom": 3.33, "mean_angstrom": 3.95, "film_atoms": 15, "film_atoms_near_the_least": 6, "near_means_within_angstrom": 0.35}, "Pt–W": {"least_angstrom": 3.52, "mean_angstrom": 4.1, "film_atoms": 15, "film_atoms_near_the_least": 6, "near_means_within_angstrom": 0.35}}, "in_the_top_angstrom_of_a_cell_of_the_bare_face": "2 O", "area_angstrom2": 99.3, "film_principal_strains": [0.0229, -0.03], "angle_as_laid_between_film_shortest_in_plane_bond_and_face_shortest_repeat_degrees": 0.0, "k_mesh": [3, 3, 1], "electron_barrier_with_HSE06_edges_eV": 2.37, "ceramic_HSE06_gap_on_its_mesh_eV": 5.69, "barrier_range_over_the_middle_atoms_eV": 0.59, "barrier_definition": "The bulk's HSE06 conduction edge, lined up on the electrostatic potential at the slab's middle atoms, less the slab's r²SCAN+rVV10 Fermi level. The range is the span of those atoms' line-ups. That span is between single sites of a thin, relaxed slab, and isn't the mean's error. In 173 test designs the innermost atoms alone moved the mean by at most about 0.25 eV.", "bulk_HSE06_and_r2SCAN_edges_seconds_on_16_CPUs": 57, "crystals": ["CaWO₄ is indexed in I41/a, with a = 5.217 Å, c = 11.261 Å, as DFT relaxed it. It started from the Crystallography Open Database's entry 9009627, which PET-MAD relaxed first."], "structure_relaxed_by_PET_MAD": {"cell_angstrom": [[-7.377, 6.731, 0.0], [-7.377, -6.731, 0.0], [0.0, 0.0, 29.21]], "elements": ["O", "O", "O", "O", "O", "O", "O", "O", "Ca", "Ca", "W", "W", "Ca", "Ca", "W", "W", "O", "O", "O", "O", "O", "O", "O", "O", "O", "O", "O", "O", "O", "O", "O", "O", "Ca", "Ca", "Ca", "Ca", "W", "W", "W", "W", "O", "O", "O", "O", "O", "O", "O", "O", "O", "O", "O", "O", "O", "O", "O", "O", "Ca", "Ca", "Ca", "Ca", "W", "W", "W", "W", "O", "O", "O", "O", "O", "O", "O", "O", "Pt", "Pt", "Pt", "Pt", "Pt", "Pt", "Pt", "Pt", "Pt", "Pt", "Pt", "Pt", "Pt", "Pt", "Pt", "Pt", "Pt", "Pt", "Pt", "Pt", "Pt", "Pt", "Pt", "Pt", "Pt", "Pt", "Pt", "Pt", "Pt", "Pt", "Pt", "Pt", "Pt", "Pt", "Pt", "Pt", "Pt", "Pt", "Pt", "Pt", "Pt", "Pt", "Pt", "Pt", "Pt", "Pt", "Pt", "Pt", "Pt", "Pt", "Pt", "Pt", "Pt", "Pt", "Pt", "Pt", "Pt", "Pt", "Pt", "Pt"], "positions_angstrom": [[-9.117, -0.855, 5.5], [-1.74, -0.855, 5.5], [-8.802, -4.587, 6.403], [-8.802, 2.145, 6.403], [-7.004, 4.365, 6.609], [-7.004, -2.366, 6.609], [-5.85, 1.758, 6.784], [-5.85, -4.973, 6.784], [-3.603, 2.586, 7.294], [-10.98, 2.586, 7.294], [-7.329, -4.004, 7.193], [-7.329, 2.727, 7.193], [-13.045, -0.562, 7.32], [-5.668, -0.562, 7.32], [-9.269, -0.667, 7.193], [-1.892, -0.667, 7.193], [-3.421, 0.295, 7.413], [-10.798, 0.295, 7.413], [-9.688, -2.28, 7.883], [-9.688, 4.451, 7.883], [-7.765, 0.026, 7.971], [-0.388, 0.026, 7.971], [-5.164, 4.043, 8.538], [-5.164, -2.688, 8.538], [-7.637, -4.003, 8.974], [-7.637, 2.728, 8.974], [-5.17, 0.037, 9.501], [-12.547, 0.037, 9.501], [-3.374, 2.286, 9.596], [-10.751, 2.286, 9.596], [-9.6, -0.321, 10.017], [-2.223, -0.321, 10.017], [-9.222, -2.698, 10.288], [-9.222, 4.033, 10.288], [-7.377, -6.064, 10.288], [-7.377, 0.667, 10.288], [-5.533, 4.033, 10.288], [-5.533, -2.698, 10.288], [-3.689, 0.667, 10.288], [-11.066, 0.667, 10.288], [-6.988, 5.034, 10.672], [-6.986, -1.7, 10.663], [-5.837, 2.436, 11.014], [-5.846, -4.29, 11.021], [-11.451, -2.08, 11.1], [-4.071, -2.081, 11.1], [-8.928, -4.735, 11.601], [-8.909, 1.998, 11.662], [-4.044, 0.651, 12.038], [-11.432, 0.658, 12.032], [-8.872, -1.988, 12.55], [-8.86, 4.653, 12.554], [-6.882, 0.28, 12.612], [-14.273, 0.266, 12.658], [-5.82, 4.366, 13.175], [-5.808, -2.325, 13.2], [-5.56, 2.075, 13.457], [-5.577, -4.637, 13.445], [-10.976, -1.455, 13.412], [-3.587, -1.438, 13.385], [-9.254, -4.741, 13.37], [-9.268, 2.016, 13.421], [-7.319, -1.342, 13.216], [-7.323, 5.351, 13.213], [-3.359, 2.958, 13.717], [-10.751, 2.986, 13.741], [-2.171, 0.342, 13.936], [-9.64, 0.386, 13.969], [-7.785, -4.106, 14.148], [-7.788, 2.543, 14.308], [-7.595, 5.495, 14.925], [-7.569, -1.049, 14.915], [-15.113, 0.975, 16.876], [-12.599, -0.387, 16.764], [-17.613, 4.98, 16.799], [-15.131, 3.61, 16.879], [-17.607, -0.385, 16.802], [-15.137, -1.751, 16.884], [-12.608, -3.097, 16.767], [-17.596, 2.299, 16.787], [-19.987, -1.746, 16.805], [-17.644, -3.088, 16.771], [-15.158, -4.436, 16.704], [-19.991, 0.956, 16.728], [-12.655, 2.293, 16.759], [-17.638, -5.774, 16.76], [-22.524, -0.384, 16.846], [-15.636, 2.302, 19.186], [-13.164, 0.95, 19.143], [-10.711, -0.385, 19.158], [-15.639, 5.001, 19.176], [-18.102, 0.959, 19.154], [-15.636, -0.396, 19.184], [-13.163, -1.741, 19.14], [-18.099, 3.648, 19.166], [-20.541, -0.384, 19.146], [-18.085, -1.739, 19.148], [-15.611, -3.078, 19.096], [-20.547, 2.302, 19.119], [-20.541, -3.08, 19.152], [-18.074, -4.436, 19.148], [-15.603, -5.776, 19.055], [-16.245, 3.651, 21.443], [-13.786, 2.304, 21.443], [-11.327, 0.958, 21.443], [-8.868, -0.388, 21.443], [-18.704, 2.304, 21.443], [-16.245, 0.958, 21.443], [-13.786, -0.388, 21.443], [-11.327, -1.734, 21.443], [-21.163, 0.958, 21.443], [-18.704, -0.388, 21.443], [-16.245, -1.734, 21.443], [-13.786, -3.08, 21.443], [-21.163, -1.734, 21.443], [-18.704, -3.08, 21.443], [-16.245, -4.427, 21.443], [-14.606, 0.958, 23.71], [-12.147, -0.388, 23.71], [-17.065, 4.997, 23.71], [-14.606, 3.651, 23.71], [-17.065, -0.388, 23.71], [-14.606, -1.734, 23.71], [-12.147, -3.08, 23.71], [-17.065, 2.304, 23.71], [-19.524, -1.734, 23.71], [-17.065, -3.08, 23.71], [-14.606, -4.427, 23.71], [-19.524, 0.958, 23.71], [-12.147, 2.304, 23.71], [-17.065, -5.773, 23.71], [-21.983, -0.388, 23.71]]}, "structure_relaxed_by_DFT": {"cell_angstrom": [[-7.377, 6.731, 0.0], [-7.377, -6.731, 0.0], [0.0, 0.0, 29.21]], "elements": ["O", "O", "O", "O", "O", "O", "O", "O", "Ca", "Ca", "W", "W", "Ca", "Ca", "W", "W", "O", "O", "O", "O", "O", "O", "O", "O", "O", "O", "O", "O", "O", "O", "O", "O", "Ca", "Ca", "Ca", "Ca", "W", "W", "W", "W", "O", "O", "O", "O", "O", "O", "O", "O", "O", "O", "O", "O", "O", "O", "O", "O", "Ca", "Ca", "Ca", "Ca", "W", "W", "W", "W", "O", "O", "O", "O", "O", "O", "O", "O", "Pt", "Pt", "Pt", "Pt", "Pt", "Pt", "Pt", "Pt", "Pt", "Pt", "Pt", "Pt", "Pt", "Pt", "Pt", "Pt", "Pt", "Pt", "Pt", "Pt", "Pt", "Pt", "Pt", "Pt", "Pt", "Pt", "Pt", "Pt", "Pt", "Pt", "Pt", "Pt", "Pt", "Pt", "Pt", "Pt", "Pt", "Pt", "Pt", "Pt", "Pt", "Pt", "Pt", "Pt", "Pt", "Pt", "Pt", "Pt", "Pt", "Pt", "Pt", "Pt", "Pt", "Pt", "Pt", "Pt", "Pt", "Pt", "Pt", "Pt"], "positions_angstrom": [[-9.117, -0.855, 5.5], [-1.74, -0.855, 5.5], [-8.802, -4.587, 6.403], [-8.802, 2.145, 6.403], [-7.004, 4.365, 6.609], [-7.004, -2.366, 6.609], [-5.85, 1.758, 6.784], [-5.85, -4.973, 6.784], [-3.603, 2.586, 7.294], [-10.98, 2.586, 7.294], [-7.329, -4.004, 7.193], [-7.329, 2.727, 7.193], [-13.045, -0.562, 7.32], [-5.668, -0.562, 7.32], [-9.269, -0.667, 7.193], [-1.892, -0.667, 7.193], [-3.421, 0.295, 7.413], [-10.798, 0.295, 7.413], [-9.688, -2.28, 7.883], [-9.688, 4.451, 7.883], [-7.765, 0.026, 7.971], [-0.388, 0.026, 7.971], [-5.164, 4.043, 8.538], [-5.164, -2.688, 8.538], [-7.637, -4.003, 8.974], [-7.637, 2.728, 8.974], [-5.17, 0.037, 9.501], [-12.547, 0.037, 9.501], [-3.374, 2.286, 9.596], [-10.751, 2.286, 9.596], [-9.6, -0.321, 10.017], [-2.223, -0.321, 10.017], [-9.222, -2.698, 10.288], [-9.222, 4.033, 10.288], [-7.377, -6.064, 10.288], [-7.377, 0.667, 10.288], [-5.533, 4.033, 10.288], [-5.533, -2.698, 10.288], [-3.689, 0.667, 10.288], [-11.066, 0.667, 10.288], [-7.001, 5.033, 10.671], [-6.997, -1.704, 10.668], [-5.805, 2.41, 10.969], [-5.817, -4.314, 10.986], [-11.43, -2.062, 11.053], [-4.055, -2.064, 11.062], [-8.921, -4.746, 11.552], [-8.914, 1.975, 11.602], [-4.017, 0.65, 12.048], [-11.406, 0.659, 12.042], [-8.871, -1.992, 12.518], [-8.855, 4.633, 12.521], [-6.868, 0.271, 12.556], [-14.244, 0.257, 12.616], [-5.775, 4.329, 13.024], [-5.76, -2.345, 13.08], [-5.518, 2.05, 13.418], [-5.537, -4.642, 13.414], [-10.945, -1.459, 13.37], [-3.548, -1.438, 13.371], [-9.216, -4.744, 13.328], [-9.234, 2.005, 13.372], [-7.279, -1.371, 13.134], [-7.281, 5.316, 13.117], [-3.325, 2.944, 13.677], [-10.703, 2.988, 13.712], [-2.081, 0.329, 13.898], [-9.591, 0.385, 13.965], [-7.746, -4.057, 14.062], [-7.728, 2.537, 14.206], [-7.466, 5.406, 14.838], [-7.459, -1.06, 14.835], [-14.797, 0.946, 16.828], [-12.325, -0.407, 16.711], [-17.308, 4.954, 16.77], [-14.811, 3.589, 16.82], [-17.316, -0.402, 16.749], [-14.839, -1.754, 16.81], [-12.334, -3.114, 16.701], [-17.29, 2.274, 16.761], [-19.706, -1.766, 16.729], [-17.331, -3.107, 16.731], [-14.859, -4.445, 16.648], [-19.725, 0.935, 16.634], [-12.36, 2.275, 16.695], [-17.326, -5.798, 16.717], [-22.222, -0.417, 16.774], [-15.646, 2.278, 19.076], [-13.143, 0.932, 19.036], [-10.695, -0.412, 19.049], [-15.629, 4.963, 19.064], [-18.117, 0.933, 19.042], [-15.641, -0.407, 19.07], [-13.157, -1.76, 19.02], [-18.108, 3.621, 19.058], [-20.534, -0.413, 19.012], [-18.074, -1.763, 19.044], [-15.606, -3.108, 19.008], [-20.562, 2.274, 18.97], [-20.522, -3.11, 19.034], [-18.061, -4.46, 19.041], [-15.596, -5.807, 18.98], [-16.429, 3.624, 21.292], [-13.97, 2.278, 21.292], [-11.511, 0.932, 21.292], [-9.052, -0.415, 21.292], [-18.888, 2.278, 21.292], [-16.429, 0.932, 21.292], [-13.97, -0.415, 21.292], [-11.511, -1.761, 21.292], [-21.347, 0.932, 21.292], [-18.888, -0.415, 21.292], [-16.429, -1.761, 21.292], [-13.97, -3.107, 21.292], [-21.347, -1.761, 21.292], [-18.888, -3.107, 21.292], [-16.429, -4.454, 21.292], [-14.789, 0.932, 23.558], [-12.33, -0.415, 23.558], [-17.248, 4.97, 23.558], [-14.789, 3.624, 23.558], [-17.248, -0.415, 23.558], [-14.789, -1.761, 23.558], [-12.33, -3.107, 23.558], [-17.248, 2.278, 23.558], [-19.708, -1.761, 23.558], [-17.248, -3.107, 23.558], [-14.789, -4.454, 23.558], [-19.708, 0.932, 23.558], [-12.33, 2.278, 23.558], [-17.248, -5.8, 23.558], [-22.167, -0.415, 23.558]]}, "run_times": ["search of a film's placings with PET-MAD (132 atoms): 163 s on 16 vCPUs (AMD EPYC).", "r²SCAN+rVV10 relaxation of a slab, 5 runs (60 to 132 atoms): 61 to 586 s each on 16 vCPUs (AMD EPYC).", "r²SCAN+rVV10 levels of a slab (132 atoms): 152 s on 16 vCPUs (AMD EPYC)."]}